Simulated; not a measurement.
{"material": "amorphous Al₀.₆Zr₀.₄O₁.₇ on GaN", "family": "amorphous insulators on GaN and silicon carbide", "design": {"channel": "GaN", "host": "Al", "guest": "Zr", "share": 0.4, "nitrogen": 0}, "what": "one cell of amorphous Al₀.₆Zr₀.₄O₁.₇", "formula": "Al24Zr16O68", "method": "Quenched from the melt with the learned potential PET-MAD, which also gave the vibrations, and relaxed with its cell in r²SCAN (our DFT code). The gap with vibrations is from one snapshot, so its difference from the gap at rest is noisy. A gap is at Γ. It passes over one filled level for every 20 anions, and up to as many empty ones that are spread over fewer than ten atoms. The optical permittivity is from r²SCAN in VASP.", "check_against_measurements": {"summary": "Barriers for holes were compared with 18 photoemission values from three groups, mostly of simple oxides on GaN. A change of insulator within one group's values was 0.63 eV off, against 1.03 eV for predicting no change, but among the metal oxides alone it was hardly better than predicting no change. Barriers for electrons failed the same check (1.6 eV off, no better than no change), and oxynitrides, the interface's own dipole and the other properties are unchecked.", "properties": {"barrier for holes": {"bar": "missed, with an error in a change of 0.63 eV, where 0.5 was allowed and predicting no change gives 1.03", "least_change_taken_as_resolved": "0.65 eV"}}, "failed": {"barrier for electrons": "an error in a change of 1.63 eV, against a bar of 0.50 and 1.60 for predicting no change"}}, "known_limit": "Against 12 measured cases on GaN and SiC, ten of this method's conduction edges were within about 0.8 eV, as often high as low. MgO's was about 3 eV too low, and that of an oxide of Al and Ti 1.5 eV too high. So a change in the barrier for electrons between insulators was no better than predicting none.", "caveats": ["By our own rule, a cell is partly crystallised if its cations' strongest Bragg peak is over half a perfect crystal's. Glassy ones have 0.15 to 0.4 of it, and some lie between.", "The hybrid's gaps of these glasses can miss those of real films by about 2 eV either way. Silica's is 9.9 eV against a measured 8.9 (Afanas'ev and Stesmans, 2000), and MgO's barriers on GaN are 2.3 eV for holes and 0.1 for electrons, against a measured 1.2 and 2.8 (Supardan and colleagues, 2019)."], "quench_ps": 14.1, "partly_crystallised": false, "density_g_cm3": 4.094, "optical_permittivity_zz": 3.434, "gap_ev": {"r2scan": 4.338, "hse06": 5.455, "dielectric_dependent_pbe0": 6.63, "dielectric_dependent_pbe0_with_vibrations": 6.366}, "cations": {"Al": {"anions_around": 4.75, "median_bond_angstrom": 1.817}, "Zr": {"anions_around": 6.25, "median_bond_angstrom": 2.122}}, "largest_force_left_ev_angstrom": 0.028, "structure_from_learned_potential": {"lattice_angstrom": [[10.938, 0.0, 0.0], [0.0, 10.938, 0.0], [0.0, 0.0, 10.938]], "sites_fractional": [["O", 0.2629, 0.5211, 0.9712], ["O", 0.3994, 0.4915, 0.3158], ["Al", 0.2672, 0.3947, 0.3163], ["O", 0.3641, 0.2821, 0.8583], ["O", 0.4833, 0.7659, 0.3326], ["O", 0.0586, 0.8599, 0.4553], ["O", 0.5185, 0.9564, 0.1949], ["O", 0.684, 0.3216, 0.1571], ["O", 0.4913, 0.2191, 0.2607], ["Al", 0.0625, 0.7895, 0.719], ["O", 0.8165, 0.8988, 0.433], ["Zr", 0.155, 0.6779, 0.9566], ["O", 0.5986, 0.7181, 0.0367], ["Zr", 0.1271, 0.0271, 0.0563], ["O", 0.5259, 0.4504, 0.9892], ["Zr", 0.6843, 0.435, 0.8828], ["O", 0.1427, 0.197, 0.1274], ["Zr", 0.5261, 0.407, 0.1772], ["Zr", 0.879, 0.2965, 0.5521], ["O", 0.9091, 0.7433, 0.6422], ["O", 0.1941, 0.0615, 0.8875], ["O", 0.6761, 0.0836, 0.3274], ["Zr", 0.3285, 0.6855, 0.6503], ["Al", 0.529, 0.7885, 0.1772], ["Zr", 0.5924, 0.444, 0.5617], ["Al", 0.6192, 0.1883, 0.4476], ["O", 0.2161, 0.793, 0.8169], ["O", 0.6406, 0.2513, 0.8516], ["Zr", 0.4908, 0.1413, 0.8728], ["O", 0.711, 0.3292, 0.4068], ["Al", 0.8368, 0.1263, 0.0705], ["Al", 0.555, 0.8949, 0.6984], ["Zr", 0.1588, 0.3794, 0.049], ["Al", 0.4021, 0.9637, 0.0778], ["Al", 0.5916, 0.1092, 0.1828], ["O", 0.6039, 0.8145, 0.8299], ["O", 0.0138, 0.4394, 0.6305], ["O", 0.9744, 0.3356, 0.0331], ["O", 0.2607, 0.2281, 0.3445], ["Al", 0.9486, 0.8851, 0.3396], ["O", 0.7635, 0.5324, 0.0283], ["O", 0.397, 0.8591, 0.6758], ["Zr", 0.6208, 0.914, 0.388], ["Al", 0.1259, 0.7119, 0.4631], ["O", 0.4477, 0.1294, 0.0546], ["O", 0.1153, 0.9425, 0.6847], ["O", 0.0172, 0.6263, 0.3931], ["Al", 0.7091, 0.7243, 0.9114], ["Al", 0.2777, 0.9468, 0.7795], ["O", 0.2865, 0.6932, 0.456], ["Al", 0.9398, 0.8423, 0.0789], ["O", 0.5117, 0.0566, 0.4832], ["O", 0.6435, 0.8477, 0.5718], ["Al", 0.962, 0.2887, 0.8673], ["O", 0.4109, 0.9431, 0.9088], ["O", 0.8751, 0.4275, 0.8485], ["O", 0.4868, 0.5946, 0.5391], ["O", 0.222, 0.2627, 0.6337], ["Zr", 0.3941, 0.4698, 0.8482], ["Al", 0.4212, 0.6334, 0.3926], ["O", 0.0461, 0.5581, 0.0439], ["O", 0.1248, 0.3004, 0.867], ["O", 0.7762, 0.4566, 0.6047], ["O", 0.4157, 0.6579, 0.8313], ["O", 0.1289, 0.423, 0.23], ["O", 0.0202, 0.6699, 0.8295], ["Al", 0.0967, 0.9989, 0.5342], ["Al", 0.3381, 0.1838, 0.1944], ["O", 0.6833, 0.8046, 0.2448], ["O", 0.8319, 0.7596, 0.0031], ["O", 0.347, 0.0929, 0.7224], ["O", 0.8793, 0.4881, 0.2251], ["O", 0.5535, 0.4484, 0.7406], ["Al", 0.4725, 0.7781, 0.9278], ["O", 0.1803, 0.443, 0.4472], ["Al", 0.9103, 0.4759, 0.0585], ["Al", 0.8076, 0.8577, 0.5901], ["O", 0.9243, 0.2282, 0.7138], ["Al", 0.0269, 0.4817, 0.34], ["O", 0.1007, 0.8302, 0.0477], ["Al", 0.8036, 0.3366, 0.2688], ["O", 0.3306, 0.3434, 0.1448], ["O", 0.7304, 0.1837, 0.5817], ["O", 0.2803, 0.0219, 0.1633], ["O", 0.9393, 0.9996, 0.0547], ["Zr", 0.3525, 0.1496, 0.5286], ["O", 0.5915, 0.0426, 0.7506], ["O", 0.8862, 0.2027, 0.2111], ["Zr", 0.7608, 0.6541, 0.1781], ["O", 0.9519, 0.3416, 0.3836], ["O", 0.8644, 0.1699, 0.9175], ["O", 0.9172, 0.7795, 0.2234], ["O", 0.6205, 0.5555, 0.2433], ["Zr", 0.8996, 0.5646, 0.7128], ["O", 0.2833, 0.5003, 0.6948], ["O", 0.244, 0.0245, 0.4845], ["Al", 0.2326, 0.2042, 0.7897], ["O", 0.0068, 0.1292, 0.4861], ["O", 0.5013, 0.2927, 0.5211], ["Al", 0.1731, 0.4146, 0.604], ["O", 0.1431, 0.6896, 0.6216], ["O", 0.8338, 0.9619, 0.7065], ["O", 0.3921, 0.7943, 0.0759], ["Zr", 0.7699, 0.1178, 0.7584], ["O", 0.735, 0.6075, 0.8024], ["O", 0.0341, 0.0071, 0.267], ["Zr", 0.0507, 0.1808, 0.3083], ["O", 0.688, 0.0791, 0.0613]]}, "structure_after_r2scan": {"lattice_angstrom": [[10.808, -0.162, -0.339], [-0.162, 10.976, -0.196], [-0.339, -0.196, 10.94]], "sites_fractional": [["O", 0.273, 0.524, 0.9832], ["O", 0.4056, 0.4864, 0.3259], ["Al", 0.2694, 0.3917, 0.3309], ["O", 0.3787, 0.279, 0.8648], ["O", 0.4753, 0.7631, 0.3198], ["O", 0.0562, 0.8595, 0.4589], ["O", 0.5242, 0.952, 0.1851], ["O", 0.6701, 0.2997, 0.1566], ["O", 0.4948, 0.2149, 0.2769], ["Al", 0.0713, 0.7916, 0.7281], ["O", 0.8132, 0.8995, 0.4377], ["Zr", 0.1747, 0.6894, 0.973], ["O", 0.5914, 0.7191, 0.0286], ["Zr", 0.1212, 0.0316, 0.044], ["O", 0.5322, 0.4481, 0.9889], ["Zr", 0.6844, 0.4392, 0.8752], ["O", 0.1354, 0.194, 0.13], ["Zr", 0.5247, 0.404, 0.1767], ["Zr", 0.8718, 0.2987, 0.5441], ["O", 0.9102, 0.745, 0.6483], ["O", 0.2008, 0.0697, 0.8888], ["O", 0.6804, 0.0834, 0.319], ["Zr", 0.3357, 0.6739, 0.6449], ["Al", 0.5246, 0.7835, 0.1689], ["Zr", 0.5836, 0.4493, 0.5634], ["Al", 0.607, 0.1932, 0.4261], ["O", 0.2094, 0.8148, 0.8418], ["O", 0.6512, 0.2564, 0.8436], ["Zr", 0.5105, 0.1397, 0.8876], ["O", 0.7135, 0.3293, 0.398], ["Al", 0.833, 0.1184, 0.054], ["Al", 0.554, 0.8933, 0.6948], ["Zr", 0.1645, 0.3861, 0.056], ["Al", 0.3985, 0.9649, 0.0755], ["Al", 0.5951, 0.1211, 0.1734], ["O", 0.6023, 0.8134, 0.8252], ["O", 0.0098, 0.4411, 0.6288], ["O", 0.9807, 0.3422, 0.0325], ["O", 0.2596, 0.2273, 0.3455], ["Al", 0.941, 0.887, 0.3461], ["O", 0.764, 0.5285, 0.0294], ["O", 0.3914, 0.8543, 0.68], ["Zr", 0.6194, 0.9197, 0.3814], ["Al", 0.1203, 0.7135, 0.4666], ["O", 0.4483, 0.1344, 0.065], ["O", 0.1219, 0.945, 0.6852], ["O", 0.0074, 0.6162, 0.4049], ["Al", 0.7058, 0.7261, 0.9104], ["Al", 0.2794, 0.9507, 0.7814], ["O", 0.2786, 0.6873, 0.4482], ["Al", 0.9448, 0.8399, 0.0908], ["O", 0.5082, 0.056, 0.4714], ["O", 0.6386, 0.8496, 0.568], ["Al", 0.9658, 0.2937, 0.8666], ["O", 0.4211, 0.9479, 0.9116], ["O", 0.8811, 0.4348, 0.8541], ["O", 0.4853, 0.6057, 0.5404], ["O", 0.22, 0.2569, 0.6391], ["Zr", 0.3885, 0.4669, 0.8547], ["Al", 0.4159, 0.638, 0.3898], ["O", 0.0575, 0.5691, 0.051], ["O", 0.133, 0.3045, 0.8701], ["O", 0.7668, 0.4516, 0.6119], ["O", 0.405, 0.6575, 0.8307], ["O", 0.1371, 0.4307, 0.2351], ["O", 0.0353, 0.665, 0.8316], ["Al", 0.0967, 0.0025, 0.5381], ["Al", 0.337, 0.1809, 0.2018], ["O", 0.6815, 0.7978, 0.2454], ["O", 0.8308, 0.7532, 0.0122], ["O", 0.3514, 0.0917, 0.726], ["O", 0.8834, 0.4808, 0.2206], ["O", 0.5416, 0.454, 0.7383], ["Al", 0.4699, 0.7835, 0.9202], ["O", 0.1792, 0.4352, 0.4543], ["Al", 0.9185, 0.4831, 0.0537], ["Al", 0.8064, 0.8559, 0.5925], ["O", 0.9206, 0.2384, 0.7103], ["Al", 0.0288, 0.4764, 0.3418], ["O", 0.103, 0.8351, 0.0624], ["Al", 0.8055, 0.3301, 0.261], ["O", 0.3336, 0.3369, 0.1472], ["O", 0.7244, 0.1817, 0.5684], ["O", 0.2783, 0.0217, 0.1585], ["O", 0.9303, 0.9906, 0.0454], ["Zr", 0.3582, 0.1451, 0.5395], ["O", 0.5915, 0.0421, 0.7508], ["O", 0.8822, 0.1974, 0.1973], ["Zr", 0.7643, 0.6519, 0.18], ["O", 0.9517, 0.3346, 0.3784], ["O", 0.8752, 0.1663, 0.9105], ["O", 0.9196, 0.7739, 0.231], ["O", 0.6228, 0.5513, 0.2395], ["Zr", 0.9038, 0.5672, 0.7192], ["O", 0.2805, 0.4964, 0.6948], ["O", 0.2391, 0.0282, 0.479], ["Al", 0.239, 0.2044, 0.795], ["O", 0.0053, 0.1281, 0.4859], ["O", 0.4969, 0.294, 0.5165], ["Al", 0.1669, 0.4047, 0.6076], ["O", 0.152, 0.6996, 0.6256], ["O", 0.8371, 0.966, 0.7069], ["O", 0.3784, 0.7909, 0.0622], ["Zr", 0.77, 0.1221, 0.7441], ["O", 0.7376, 0.6106, 0.8021], ["O", 0.0202, 0.0021, 0.268], ["Zr", 0.0481, 0.1742, 0.3094], ["O", 0.6732, 0.0856, 0.0351]]}, "run_times": ["r²SCAN and HSE06 on the channel's crystal in our DFT code (4 atoms): 11 s on 16 vCPUs (Intel Xeon).", "melt, quench and vibrations of the glass with PET-MAD, 6 runs (108 atoms): 985 to 3,198 s each on 4 vCPUs (AMD EPYC, Intel Xeon).", "r²SCAN relaxation of the glass in our DFT code, 6 runs (108 atoms): 69 to 282 s each on 16 vCPUs (AMD EPYC, Intel Xeon).", "levels of the glass in our DFT code, once with HSE06 and twice with dielectric-dependent PBE0, 6 runs (108 atoms): 236 to 320 s each on 16 vCPUs (AMD EPYC).", "melt and quench of the insulator on the channel with PET-MAD, 10 runs (293 atoms): 756 to 1,630 s each on 16 vCPUs (AMD EPYC, Intel Xeon).", "r²SCAN relaxation of the stack in our DFT code, 10 runs (383 atoms): 380 to 723 s each on 16 vCPUs (AMD EPYC, Intel Xeon)."]}